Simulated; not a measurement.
{"formula": "Ag2Mn2AlS6", "space_group": "C2/m", "property": "phonon spectrum", "method": {"name": "harmonic phonons by finite displacements in r²SCAN", "program": "The DFT code for the forces and phonopy 4.13 for the interpolation, with our own scripts for the force constants and sums", "known_error": "In our tests on crystals that r²SCAN makes magnetic metals, the highest optical frequency at Γ, without any longitudinal shift, was typically 4% from the measured one and at worst 19% (12 crystals), but it gave a stable ferromagnet (hcp Co) a large imaginary mode in two programs."}, "notes": ["The force constants are from frozen waves at 6 distinct wavevectors, on a superlattice that is at least 12 Å across. The softest waves were calculated again with more k-points.", "The electrons are smeared by 0.15 eV, which weakens any anomaly that comes from the Fermi surface.", "The sums over the modes are given whether or not the crystal survives to each temperature, and leave out anharmonicity, thermal expansion, the electrons' part and the spins' part.", "The k-points can move a metal's low modes far: in our tests a denser mesh raised one by half in one metal, and made a large imaginary one real in another.", "An instability that the Fermi surface causes between the calculated wavevectors could be missed, as could a weak one to a uniform strain.", "The Debye temperature is that of a Debye spectrum with the same mean frequency, and can lie far from the usual one, which rests on the sound waves.", "Wavevectors q are in the reciprocal axes of the conventional cell. After ≡ comes the shortest equivalent one.", "The remaining notes are on the crystal's structure and ground state.", "Without a U, r²SCAN can turn an insulating sulfide or selenide with moments into a metal, as r²SCAN did GaV₄S₈ in our tests, though most such metals had no gap in HSE06 either.", "r²SCAN can give a metal moments that are too large, or that the real one lacks, and can choose the wrong order."], "caution": "Some of these results are doubtful; see the notes after them.", "structure": {"cell": {"a": 6.091, "b": 10.4, "c": 7.816, "beta": 124.75}, "sites": [["Ag", "4g", 0, 0.3437, 0], ["Mn", "4h", 0, 0.3333, 0.5], ["Al", "2c", 0, 0, 0.5], ["S", "4i", 0.4818, 0, 0.7041], ["S", "8j", 0.0037, 0.168, 0.2898]], "relaxed_in": "r²SCAN", "starting_structure": "a calculated one from the Alexandria database"}, "values": {"has_imaginary_modes": false, "highest_frequency_cm-1": 361, "optical_frequencies_at_gamma_cm-1": [35, 49, 58, 72, 96, 132, 132, 140, 157, 177, 179, 189, 189, 203, 216, 223, 228, 242, 249, 261, 276, 277, 283, 289, 300, 308, 310, 332, 339, 356], "frequencies_at_zone_boundary_cm-1": {"q = (0, 0, 1/2)": [23, 27, 31, 53, 53, 55, 83, 104, 107, 136, 160, 180, 190, 192, 202, 205, 210, 215, 216, 217, 221, 249, 250, 262, 274, 283, 294, 295, 308, 310, 335, 345, 361], "q = (1/2, 1/2, 1/2)": [30, 39, 54, 56, 63, 83, 108, 118, 121, 127, 142, 156, 168, 170, 198, 203, 208, 217, 226, 228, 228, 237, 243, 259, 265, 296, 299, 307, 308, 324, 328, 342, 351], "q = (1/2, 1/2, 0)": [34, 41, 44, 47, 68, 86, 100, 109, 113, 124, 140, 155, 167, 168, 180, 192, 193, 205, 213, 228, 229, 241, 249, 269, 275, 296, 299, 311, 312, 315, 326, 343, 352], "q = (1, 0, 1/2) ≡ (0, 1, 1/2)": [34, 39, 49, 62, 91, 92, 101, 113, 130, 131, 132, 136, 160, 190, 193, 199, 208, 208, 209, 228, 233, 238, 253, 286, 288, 290, 291, 293, 296, 321, 332, 342, 347], "q = (1, 0, 0) ≡ (0, 1, 0)": [36, 46, 48, 53, 73, 77, 106, 109, 133, 135, 147, 149, 156, 158, 170, 175, 197, 200, 213, 223, 236, 238, 253, 282, 290, 290, 291, 292, 303, 330, 331, 349, 356]}, "dispersion_cm-1": {"(ζ, 0, 0)": {"ζ = 0": [0, 0, 0, 35, 49, 58, 72, 96, 132, 132, 140, 157, 177, 179, 189, 189, 203, 216, 223, 228, 242, 249, 261, 276, 277, 283, 289, 300, 308, 310, 332, 339, 356], "ζ = 1/2*": [31, 42, 47, 51, 77, 85, 103, 113, 117, 121, 132, 134, 154, 180, 187, 188, 192, 207, 210, 236, 239, 245, 258, 278, 279, 284, 292, 293, 296, 313, 342, 350, 351], "ζ = 1": [36, 46, 48, 53, 73, 77, 106, 109, 133, 135, 147, 149, 156, 158, 170, 175, 197, 200, 213, 223, 236, 238, 253, 282, 290, 290, 291, 292, 303, 330, 331, 349, 356]}, "(0, ζ, 0)": {"ζ = 0": [0, 0, 0, 35, 49, 58, 72, 96, 132, 132, 140, 157, 177, 179, 189, 189, 203, 216, 223, 228, 242, 249, 261, 276, 277, 283, 289, 300, 308, 310, 332, 339, 356], "ζ = 1/2*": [15, 34, 42, 47, 54, 75, 95, 100, 125, 140, 148, 156, 166, 170, 175, 194, 202, 209, 214, 216, 220, 251, 253, 261, 286, 289, 308, 308, 315, 316, 331, 342, 347], "ζ = 1": [36, 46, 48, 53, 73, 77, 106, 109, 133, 135, 147, 149, 156, 158, 170, 175, 197, 200, 213, 223, 236, 238, 253, 282, 290, 290, 291, 292, 303, 330, 331, 349, 356]}, "(0, 0, ζ)": {"ζ = 0": [0, 0, 0, 35, 49, 58, 72, 96, 132, 132, 140, 157, 177, 179, 189, 189, 203, 216, 223, 228, 242, 249, 261, 276, 277, 283, 289, 300, 308, 310, 332, 339, 356], "ζ = 1/4*": [16, 16, 35, 49, 56, 59, 65, 86, 131, 133, 159, 168, 181, 189, 191, 192, 203, 216, 220, 225, 233, 249, 255, 269, 276, 283, 293, 297, 309, 309, 334, 342, 359], "ζ = 1/2": [23, 27, 31, 53, 53, 55, 83, 104, 107, 136, 160, 180, 190, 192, 202, 205, 210, 215, 216, 217, 221, 249, 250, 262, 274, 283, 294, 295, 308, 310, 335, 345, 361]}}, "density_of_states": {"bin_width_cm-1": 20, "percent_of_modes": [0, 4, 9, 3, 5, 4, 6, 5, 4, 8, 8, 7, 6, 4, 8, 8, 3, 7, 0]}, "mean_frequency_cm-1": 196, "mean_frequency_by_element_cm-1": {"Ag": 68, "Mn": 199, "Al": 270, "S": 225}, "debye_temperature_of_the_mean_frequency_K": 375, "widest_gap_cm-1": 0, "zero_point_energy_meV_per_atom": 36.4, "vibrational_free_energy_meV_per_atom": {"50 K": 36, "100 K": 32, "200 K": 14, "298 K": -15, "600 K": -143, "1000 K": -373}, "vibrational_entropy_J_per_K_mol_atoms": {"50 K": 4.2, "100 K": 11.0, "200 K": 23.2, "298 K": 31.9, "600 K": 48.5, "1000 K": 61.1}, "isochoric_heat_capacity_J_per_K_mol_atoms": {"50 K": 6.4, "100 K": 13.7, "200 K": 20.7, "298 K": 22.8, "600 K": 24.4, "1000 K": 24.7}, "isochoric_specific_heat_at_298_K_J_per_g_K": 0.461, "mean_on_site_force_constant_N_per_m": {"Ag": 41, "Mn": 151, "Al": 128, "S": 105}, "rms_displacement_along_one_axis_at_298_K_Å": null, "rms_displacement_along_one_axis_at_0_K_Å": null, "rms_displacement_by_axis_at_298_K_Å": null}, "ground_state": {"method": "r²SCAN", "program": "dft", "energy_above_hull_meV_per_atom": 46, "magnetic_order": "ferromagnetic"}, "notes_on_the_results": {"notes": ["No mode is imaginary at the wavevectors that were calculated. Between them the interpolation dips to 12i cm⁻¹ in a few modes, which is probably its own error. Calculated directly at q = (0, 1/3, 0), where it gave 12i, the lowest mode is 18 cm⁻¹.", "The zone's boundary is listed only where a wave doubles the cell. The softest mode there has 47% of its kinetic energy on S, 24% on Mn and 23% on Ag.", "The spectrum has no gap wider than 6 cm⁻¹.", "The displacements are unsettled and may be far off, and the sums at 50 to 200 K are less sure than the rest, since they rest on the longest waves, which the interpolation makes too soft.", "It's calculated as a metal, without LO–TO splitting, so if the real crystal has a gap, the top of each band of modes may be too low.", "The forces are those of its calculated ferromagnetic order at 0 K.", "The dispersion's lines are in the reciprocal axes of the conventional cell, and run from Γ up to the wave that doubles the primitive cell. A point with * is interpolated, which is least sure for the lowest branches, and can make a real mode imaginary. Here the interpolation may well make the lowest modes too soft.", "The remaining notes are on the crystal's structure and ground state.", "The crystal's relaxation moved far from the starting structure."]}, "run_times": {"this_property": ["r²SCAN single point, 112 runs (spin-polarised): from 20 s (11 atoms, 360 k-points) to 4.7 min (66 atoms, 56 k-points) on 16 vCPUs (AMD EPYC), summing to 3.0 h.", "phonopy, phonon spectrum and thermal properties from given force constants (11 atoms): 3 s on 4 vCPUs (AMD EPYC).", "phonopy, phonon density of states from given force constants (11 atoms): 2 s on 4 vCPUs (AMD EPYC).", "phonopy, phonon dispersion from given force constants (11 atoms): 1 s on 4 vCPUs (AMD EPYC).", "Together these used 48 vCPU-hours."]}}